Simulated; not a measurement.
{"formula": "La3ZnO", "space_group": "Imma", "property": "Bader charges", "method": {"name": "r²SCAN+rVV10, with Bader's analysis of the density", "program": "our DFT code", "known_error": "In our tests on over 100 crystals, our DFT code's and VASP's mean charges of an element differed by 0.01 e in the median, and by about 0.3 e at most, in perchlorates, where our DFT code's match a calculation with all the electrons."}, "notes": ["A Bader charge is not an oxidation state: in a salt it's usually smaller, and in an alloy it also counts how the atoms share the space.", "Our own script averages the atoms' charges, and gives any maximum of the density on a bond between two like atoms of a non-metal or metalloid to those atoms.", "Electrons between the atoms, as in an electride, count as an atom's unless the density has a maximum there."], "values": {"mean_charges_e": {"La": 1.03, "Zn": -1.61, "O": -1.47}, "mean_basin_volumes_Å3": {"La": 26.3, "Zn": 33.1, "O": 12.2}}, "structure": {"cell": {"a": 7.172, "b": 9.995, "c": 6.932}, "sites": [["La", "4e", 0, 0.25, 0.072], ["La", "8g", 0.25, 0.5342, 0.25], ["Zn", "4e", 0, 0.25, 0.513], ["O", "4a", 0, 0, 0]], "relaxed_in": "r²SCAN+rVV10", "starting_structure": "a calculated one from the Alexandria database"}, "ground_state": {"method": "r²SCAN+rVV10", "program": "our DFT code", "energy_above_hull_meV_per_atom": 14, "magnetic_order": "none"}, "run_times": {"this_property": ["Our DFT code, r²SCAN+rVV10 single point with Bader charges (10 atoms, 7×7×7 k-mesh): 14 s on 16 vCPUs (AMD EPYC)."]}}